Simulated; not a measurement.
{"formula": "Na3Ca2RhO6", "space_group": "C2/m", "property": "orbital make-up of the electronic states", "method": {"name": "r²SCAN, with Löwdin's projections of the states", "program": "our DFT code", "known_error": "In our tests on 61 crystals, our DFT code and VASP agreed within 0.05 eV on a centre and 1 point on a share nine times in ten, but another choice of orbitals often changes a share by 10 to 60% of itself, and typically moves a centre by 0.1 eV, or by 0.3 for an early metal's d and 0.7 for a metal's p."}, "notes": ["Our DFT code projects the states on free atoms' orbitals, made orthogonal by Löwdin's method, and our own script averages over energy, so counts and shares are approximate.", "A shell's centre is the mean energy of the middle 80% of its filled states, over all its element's atoms, and its marks are the means around their 10% and 90% points. Its count includes its share of the bonds, so a formally empty shell has one too.", "What a shell has below the lowest energy that is counted, as in the 2s bands of N, O and F, is left out, so its count can be short.", "Energies are from the valence-band top, and states are counted down to −12 eV. A shell may have gaps between its marks, so its centre is a mean and needn't be a level. Weight in a distant band can pull a mark far out, and the centre too.", "The shares of the highest filled and the lowest empty state are means over any states that are degenerate with them. Those within 0.3 eV can differ, since a flatter band nearby can outweigh that state.", "The rest of the states lies in shells that aren't named, such as most elements' outer s, or in no orbital, as between the atoms. Most metals' empty p shells aren't projected on, so their neighbours' counts and shares take in part of that weight.", "The empty d shell of Ca is projected on for the shares, and not for the counts.", "The d shell of Ca is wide enough to take in part of the neighbours' states, so its weight in the filled states can be too high.", "The remaining notes are on the crystal's structure and ground state.", "r²SCAN can choose the wrong magnetic order, or give one to a crystal that really has none."], "caution": "The crystal's structure or ground state is in some doubt; see the notes after the results.", "values": {"filled_shells": {"Rh 4d": {"electrons_per_atom": 6.7, "centre_eV": -4.1, "lower_mark_eV": -5.6, "upper_mark_eV": -0.5}, "O 2p": {"electrons_per_atom": 5.1, "centre_eV": -2.34, "lower_mark_eV": -4.7, "upper_mark_eV": -1.0}}, "shares_within_0.3_eV_of_the_valence_band_top_percent": {"O 2p": 48, "Rh 4d": 46, "Ca 3d": 2, "the rest": 4}, "shares_within_0.3_eV_of_the_conduction_band_bottom_percent": {"Rh 4d": 52, "O 2p": 43, "Ca 3d": 2, "the rest": 4}, "shares_of_the_highest_filled_state_percent": {"O 2p": 50, "Rh 4d": 44, "Ca 3d": 2, "the rest": 4}, "shares_of_the_lowest_empty_state_percent": {"Rh 4d": 55, "O 2p": 39, "Ca 3d": 2, "the rest": 4}}, "structure": {"cell": {"a": 5.652, "b": 9.797, "c": 5.721, "beta": 109.16}, "sites": [["Na", "2a", 0, 0, 0], ["Na", "4g", 0, 0.337, 0], ["Ca", "4h", 0, 0.1694, 0.5], ["Rh", "2d", 0, 0.5, 0.5], ["O", "4i", 0.2849, 0, 0.7027], ["O", "8j", 0.2214, 0.3525, 0.7185]], "relaxed_in": "r²SCAN", "starting_structure": "a calculated one from the Alexandria database"}, "ground_state": {"method": "r²SCAN", "program": "our DFT code", "energy_above_hull_meV_per_atom": 16, "magnetic_order": "antiferromagnetic"}, "notes_on_the_results": {"notes": ["The remaining notes are on the crystal's structure and ground state.", "Without a U, the gap in r²SCAN of a compound with moments on an open d shell can be several times too narrow.", "The ground state leaves out spin–orbit coupling, which is strong on Rh, and can change or remove the moments, and with them the order and any gap."]}, "run_times": {"this_property": ["Our DFT code, r²SCAN single point with density of states, 2 runs (24 atoms, 108 k-points, 720-point k-mesh for the density of states, spin-polarised): 67 to 86 s each on 16 vCPUs (AMD EPYC).", "Of these, the runs added for the analysis of the shells (methods run: r²SCAN) used 18 vCPU-minutes.", "Of these, the runs added for the analysis of the band edges (methods run: r²SCAN) used 23 vCPU-minutes.", "A calculation may also rest on runs that weren't added for it."]}}